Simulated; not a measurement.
{"title": "HBr breaking its H–Br bond, on bare Ni(111)", "sort": "an etchant's dissociation", "process": "chemical etching, by neutral molecules or atoms in a vacuum, with no ions, light or solvent", "equation": "the surface + HBr(g) → Br (on 3 Ni) + H (on 3 Ni)", "notation": "A star marks an atom that is bound to the rest of the solid, a dot a dangling bond, and (g) one molecule or atom in the gas.", "surface": "bare Ni(111).", "molecules": ["HBr, hydrogen bromide"], "series": [{"series": "A molecule breaks one of its bonds on a bare surface (the surface: bare Ni(111))", "what_changes": "the etchant", "here": "HBr"}, {"series": "A molecule breaks one of its bonds on a bare surface (the etchant: HBr)", "what_changes": "the surface and its site", "here": "bare Ni(111)"}], "method": {"slab": "The slab was cut from the bulk crystal, with 4 atomic layers. The lowest 2 are held at the bulk's places. For this record DFT relaxed all but the 32 held atoms of the slab's 64 (Ni₆₄), in a periodic cell of 9.80 by 9.80 Å at 120° (0.83 nm²) that is 22.5 Å high.", "dft": "Plane-wave PAW DFT, with a cutoff of 510 eV (around which the plane waves fade out), a 3×3 mesh of k-points shifted from Γ by 0.5 and 0.5 of a step, Gaussian smearing of 0.2 eV and a dipole correction. Each gas is one molecule in a box, at the same cutoff. Structures were converged on r²SCAN+rVV10's own forces, to 0.03 eV/Å unless a doubt says otherwise, by our optimiser, in which a learned potential only chooses the next point. Each energy is then a single point with a search for lower electronic states, magnetic ones included. That search keeps the metal's magnetic order.", "search": "Paths were searched with the potential PET-MAD (PET-MAD-S 1.6, learned from r²SCAN without spin), with D3(BJ) added. From 1 choice of reacting atoms it relaxed 80 poses with the bonds half made, tried to climb from 11 of them to saddles, and drove the bonds from 10 other starts, and found 10 paths, repeats included. One of the lowest paths was then tried in DFT. A lower path, or another reaction altogether, may exist. Any barrier between the gas and the path's start wasn't searched for in DFT. Beside those counts, a second search from 30 new starts, with another learned potential, offered DFT no further path. The lowest product was sought from poses of the whole gas, and then by 359 relaxations in another learned potential, with the fragments set down at random sites or as in like cases' products. DFT relaxed 4 of the forms that those searches gave. The times that are listed leave out those searches' runs on the potentials.", "zero_point_terms": "They are harmonic, from the vibrations of 4 atoms at and around the reacting bonds, with all the others held."}, "known_errors": ["This sort of step hasn't been checked against measurements. Where 17 saddles from the same search were set against experiments, mostly for small molecules on silicon and metals, r²SCAN+rVV10's energy from the gas was off by 0.38 eV on average (70% of their mean size), and too low in 16. In a related check of 14 measured bonds of H, O, Cl and I atoms to metals, r²SCAN+rVV10 overbound by a mean 12% (28% in the four with a halogen), where RPBE erred by 5%.", "In a random 44 steps with a whole barrier, a harder search from another seed moved that by a mean 0.04 eV (3%), and lowered no highest saddle by over 0.05 eV, but in two it found only a barrier 0.3 or 0.5 eV (5 or 48%) higher. Of eight with a partial or stray path, it lowered one by 1.05 eV (75% of those barriers' mean). Of 11 with no barrier, it gave a saddle in one. ", "Energies are electronic ones, extrapolated to no smearing, with no zero-point, thermal or entropy terms and no spin–orbit coupling. They hold for this slab and coverage, and the slab's size wasn't varied for this case."], "reacting_bonds": {"mechanism_searched": "One H–Br bond parts. The halves were drawn towards open atoms of the surface, but are free to end anywhere, or to part further.", "site_and_mechanism": "with Br drawn to Ni and H to Ni", "bonds_to_break": ["Br65–H66"], "pairs_that_the_search_drew_together": ["Ni49–Br65", "Ni50–H66"]}, "outcome": "No barrier was found along this path. DFT followed it downhill to the reacted state. It starts 0.25 eV below the reactants apart, with the gas's nearest atom 3.2 Å from one of the surface's.", "values": [{"quantity": "barrier from the path's start to its end", "definition": "No saddle was found, in r²SCAN+rVV10. The other methods didn't test that.", "eV": {"r²SCAN+rVV10": 0.0}}, {"quantity": "reaction energy", "definition": "The energy of the path's end less that of the reactants apart. It's negative where the step releases energy. The product is the minimum in which this path ends, and may not be the lowest.", "eV": {"r²SCAN+rVV10": -2.47, "rev-vdW-DF2": -2.1, "RPBE": -1.4}, "zero_point_term_to_add_eV": {"r²SCAN+rVV10": 0.04}}], "notes": ["A separate search over sites and conformers found no product of this equation alone that lies more than 0.1 eV below this path's."], "states": {"about": "All of these are r²SCAN+rVV10's, unless a key names another method. An atom's number is its place in the cell, and a bonded neighbour is any atom within about 1.3 times the sum of the covalent radii, which at a saddle can be a mere contact. Energies count from the surface before the step, with any arriving gas far away. Stiff vibrations are the harmonic ones above 1300 cm⁻¹, of the atoms around the reacting bonds alone. Atoms' moments are Hirshfeld's. Where a molecule has no bound empty level, its LUMO is a state of its box. A d band's centre is taken from 10 eV below the Fermi level to 5 eV above. The dipole is the whole cell's, and is positive where its positive end is on top.", "in_order": [{"state": "the surface before the step", "is": "a minimum", "bonded_neighbours_Å": {"Ni49": "9 Ni at 2.44 to 2.45", "Ni50": "9 Ni at 2.44 to 2.45"}, "bader_charges_e": {"Ni49": -0.03, "Ni50": -0.03}, "moments_muB": {"cell": 50.64, "Ni49": 0.81, "Ni50": 0.81}, "work_function_eV": 4.99, "d_band_centres_from_the_fermi_level_eV": {"Ni49": -1.93, "Ni50": -1.93}, "cell's_moment_by_method_muB": {"r²SCAN+rVV10": 50.6, "rev-vdW-DF2": 41.1, "RPBE": 41.9}, "dipole_e_Å": 0.0}, {"state": "the arriving gas", "is": "a molecule of HBr", "lengths_Å": {"Br65–H66": 1.42}, "stiff_vibrations_per_cm": [2637], "bonded_neighbours_Å": {"Br65": "H66 1.42", "H66": "Br65 1.42"}, "bader_charges_e": {"Br65": -0.13, "H66": 0.13}, "homo_lumo_gap_eV": {"r²SCAN+rVV10": 6.8}}, {"state": "the path's start", "is": "no minimum, but the point from which DFT's free relaxation began, as the potential's search placed it", "energy_eV": -0.25, "lengths_Å": {"Br65–H66": 1.42, "Ni49–Br65": 3.67, "Ni50–H66": 3.16}}, {"state": "the path's end", "is": "a minimum", "energy_eV": -2.47, "lengths_Å": {"Br65–H66": 3.9, "Ni49–Br65": 2.44, "Ni50–H66": 1.7}, "bonded_neighbours_Å": {"Ni49": "9 Ni at 2.44 to 2.50, Br65 2.44", "Ni50": "H66 1.70, 9 Ni at 2.43 to 2.48", "Br65": "Ni64 2.43, Ni52 2.44, Ni49 2.44", "H66": "Ni62 1.70, Ni61 1.70, Ni50 1.70"}, "bader_charges_e": {"Ni49": 0.1, "Ni50": 0.05, "Br65": -0.41, "H66": -0.29, "sum over the atoms from the gas": -0.7}, "moments_muB": {"cell": 50.1, "Ni49": 0.77, "Ni50": 0.64, "Br65": 0.08, "H66": 0.0}, "work_function_eV": 4.96, "dipole_e_Å": 0.01, "other_bonds_since_the_reactants": "Ni52–Br65, Ni61–H66, Ni62–H66 and Ni64–Br65 formed"}]}, "structures": {"about": "Positions in Å of the reacting groups and the atoms that hold them, with the vacuum along +z. The minima and saddles are r²SCAN+rVV10's. The slab is periodic in its plane, so two bonded atoms may be printed a cell apart.", "the path's start": "Ni49 0.01 5.66 12.01; Ni50 -1.22 7.78 11.98; Ni52 1.24 3.53 11.99; Ni61 -2.44 5.66 11.99; Ni62 1.24 -0.71 11.98; Ni64 -1.22 3.53 11.99; Br65 -0.25 6.35 15.60; H66 -1.19 7.30 15.10", "the path's end": "Ni49 0.02 5.67 12.01; Ni50 -1.21 7.80 11.99; Ni52 1.25 3.52 12.02; Ni61 -2.47 5.66 11.98; Ni62 1.22 -0.70 11.99; Ni64 -1.24 3.52 12.01; Br65 -0.01 4.23 13.98; H66 -2.45 7.08 12.92"}, "run_times": ["search for the step's paths with the learned potential PET-MAD and D3(BJ) (66 atoms): 507 s on 16 vCPUs (AMD EPYC).", "starts for a second search with the learned potential PET-MAD and D3(BJ) (66 atoms): 216 s on 8 vCPUs (AMD EPYC).", "searches for saddles and their ends with a learned potential, and not DFT (66 atoms): 15 s on one shared H100.", "r²SCAN+rVV10 relaxation, with the learned potential PET-MAD choosing the steps, 5 runs (64 to 66 atoms): 530 to 966 s each on 16 vCPUs (AMD EPYC, AMD EPYC 9755).", "r²SCAN+rVV10 single point, with a search for lower electronic states, 7 runs (64 to 66 atoms): 390 to 2,030 s each on 16 vCPUs (AMD EPYC, AMD EPYC 9755, Intel Xeon, Intel Xeon Platinum 8488C).", "r²SCAN+rVV10 relaxation of a molecule in the DFT code, with the learned potential PET-MAD choosing the steps (2 atoms): 11 s on 8 vCPUs (AMD EPYC).", "r²SCAN+rVV10 single point of a molecule in the DFT code, with a search for lower electronic states (2 atoms): 13 s on 8 vCPUs (AMD EPYC).", "r²SCAN+rVV10 search for saddles and their ends in the DFT code, with the learned potential PET-MAD choosing the steps (66 atoms): 3,431 s on 16 vCPUs (Intel Xeon).", "rev-vdW-DF2 single point of a molecule in the DFT code, with a search for lower electronic states (2 atoms): 11 s on 8 vCPUs (AMD EPYC).", "RPBE single point of a molecule in the DFT code, with a search for lower electronic states (2 atoms): 6 s on 8 vCPUs (AMD EPYC).", "rev-vdW-DF2 single point, with a search for lower electronic states, 2 runs (64 to 66 atoms): 151 to 387 s each on 16 vCPUs (Intel Xeon).", "RPBE single point, with a search for lower electronic states, 2 runs (64 to 66 atoms): 103 to 259 s each on 16 vCPUs (AMD EPYC, Intel Xeon).", "r²SCAN+rVV10 force constants by finite differences in the DFT code, 2 runs (64 to 66 atoms): 637 to 1,581 s each on 16 vCPUs (AMD EPYC, Intel Xeon).", "r²SCAN+rVV10 force constants by finite differences in the DFT code (2 atoms): 19 s on 8 vCPUs (AMD EPYC)."]}